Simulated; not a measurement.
{"formula": "HfCoZn2", "space_group": "Pmmn", "property": "magnetic moments under pressure", "method": {"name": "r²SCAN, from cells of slightly less and more volume with the shape and atoms relaxed, at 0 K", "program": "dft", "known_error": "In our tests of r²SCAN on three strongly magnetic metals, the net moment's fall with pressure was within 12% of the measured one in two of them, but three times too small in YFe₂, and in 29 crystals whose d ln m/d ln V was 1 or more, another meta-GGA found no magnetic order in half, and typically differed by a factor of two in the rest."}, "notes": ["The values leave out spin–orbit coupling.", "The remaining notes are on the crystal's structure and ground state.", "r²SCAN puts the magnetic metals Cr, Fe and Co too low in energy beside many of their compounds, so one that has been made can seem unstable, most of all where that element is among its competing phases."], "caution": "The crystal's structure or ground state is in some doubt; see the notes after the results.", "values": {"log_moment_slope_with_log_volume": 2.46, "hydrostatic_bulk_modulus_GPa": 127}, "structure": {"origin_choice": 2, "cell": {"a": 4.316, "b": 5.551, "c": 4.869}, "sites": [["Hf", "2a", 0.25, 0.25, 0.1149], ["Co", "2b", 0.25, 0.75, 0.1908], ["Zn", "4e", 0.25, 0.5044, 0.6389]], "relaxed_in": "r²SCAN", "starting_structure": "a guess, made by putting other elements into a known structure and scaling its cell"}, "ground_state": {"method": "r²SCAN", "program": "dft", "energy_above_hull_meV_per_atom": 61, "magnetic_order": "antiferromagnetic"}, "notes_on_the_results": {"notes": ["With 2% less and more volume (steps of 0.02 in ln V), and the shape and atoms relaxed, in the same magnetic order, the pressure changes by +2.66 and −2.41 GPa, which is a bulk modulus of 127 GPa. Each 1% of volume changes a by 0.19%, b by 0.28% and c by 0.53%.", "The integral of the spin density's size, which is 0.43 μB per atom, changes by −5.12% when squeezed and by +4.72% when stretched, so d ln m/d ln V is 2.46.", "The remaining notes are on the crystal's structure and ground state.", "Started from a learned potential's guess instead, DFT relaxes the crystal into another form, with space group Pmmn and 14.88 Å³ per atom, which is 11 meV per atom lower, and which the energy above the hull doesn't count.", "Only some starts reach its moments, and DFT often gives such a metal moments that the real one lacks, so this one's may not be real."]}, "run_times": {"this_property": ["r²SCAN relaxation in a fixed cell, 8 runs (16 atoms, 378 k-points, spin-polarised): from 41 s (1 step) to 96 s (3 steps) on 16 vCPUs (Intel Xeon), summing to 8.9 min."]}}